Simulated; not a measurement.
{"formula": "ZrRhAs", "space_group": "F-43m", "property": "elastic stiffness", "method": {"name": "r²SCAN, from the stresses under strains of about 1% with the atoms relaxed, at 0 K", "program": "dft", "known_error": "In our tests of r²SCAN on semiconductors and insulators without moments, the bulk modulus was typically 6% from the measured one (167 crystals), and the shear modulus 4%, mostly too high (57)."}, "notes": ["The constants are the independent ones, in Voigt's notation.", "The first three moduli are a polycrystal's, as Hill's means of Reuss's and Voigt's bounds, and they give the sound speeds and the Debye temperature. The hydrostatic bulk modulus is a single crystal's, in the limit of zero pressure. The minimum conductivity is Cahill's estimate of what vibrations alone would carry in the same solid fully disordered, at high temperature, and isn't the crystal's.", "An elastically stable crystal can still have unstable vibrations.", "The remaining notes are on the crystal's structure and ground state.", "The gap in r²SCAN is typically 20 to 30% too narrow, by our tests."], "caution": "The crystal's structure or ground state is in some doubt; see the notes after the results.", "values": {"bulk_modulus_GPa": 160, "shear_modulus_GPa": 63.6, "young_modulus_GPa": 169, "poisson_ratio": 0.32, "elastically_stable": true, "elastic_constants_GPa": {"C11": 227, "C12": 126, "C44": 74.4}, "density_g_per_cm3": 7.98, "hydrostatic_bulk_modulus_GPa": 160, "bulk_modulus_bounds_GPa": [160, 160], "shear_modulus_bounds_GPa": [62.5, 64.8], "universal_anisotropy_index": 0.18, "bulk_over_shear_modulus": 2.51, "young_moduli_along_x_y_z_GPa": [137, 137, 137], "linear_compressibilities_along_x_y_z_per_TPa": [2.08, 2.08, 2.08], "longitudinal_sound_speed_km_per_s": 5.54, "transverse_sound_speed_km_per_s": 2.82, "mean_sound_speed_km_per_s": 3.16, "debye_temperature_K": 355, "minimum_lattice_thermal_conductivity_W_per_m_K": 0.88}, "structure": {"cell": {"a": 6.072}, "sites": [["Zr", "4a", 0, 0, 0], ["Rh", "4c", 0.25, 0.25, 0.25], ["As", "4b", 0.5, 0.5, 0.5]], "relaxed_in": "r²SCAN", "starting_structure": "a calculated one, made by putting other elements into a structure from the Materials Project or the Crystallography Open Database and relaxing it with the learned potential PET-OMat"}, "ground_state": {"method": "r²SCAN", "program": "dft", "energy_above_hull_meV_per_atom": 9, "magnetic_order": "none"}, "notes_on_the_results": {"notes": ["The remaining notes are on the crystal's structure and ground state.", "The crystal lies 9 meV per atom above another structure of this formula, one built by analogy with a form of ZrRhP, in space group Pnma."]}, "run_times": {"this_property": ["r²SCAN relaxation in a fixed cell for the elastic constants, 2 runs (3 atoms, 7×7×7 k-mesh, 3 steps): 11 to 12 s each on 4 vCPUs (AMD EPYC)."]}}